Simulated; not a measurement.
{"formula": "Sr2TaO3N", "space_group": "Immm", "property": "phonon spectrum", "method": {"name": "harmonic phonons by finite displacements in r²SCAN", "program": "Our DFT code for the forces and phonopy 4.13 for the dynamical matrices, with our own scripts for the force constants, their interpolation and the sums", "known_error": "In our tests of r²SCAN, 11 of 136 crystals with a measured structure had an imaginary mode, and in 7 crystals whose lowest mode was at 20i to 73i cm⁻¹, VASP's lay within 9 cm⁻¹ of it. Those tests had phonopy's usual interpolation, and not this one, which hasn't been tested against measurement. It's least sure for the softest sound waves, which it can make too stiff or too soft, above all in layers, chains or molecules."}, "notes": ["The force constants are from frozen waves at 12 distinct wavevectors, on a superlattice that is at least 11 Å across.", "The LO–TO splitting is from Born charges and ε∞ found by perturbation theory in our DFT code with r²SCAN.", "The optical frequencies at Γ are without the shift of the longitudinal modes.", "The zone's boundary is listed only where a wave doubles the cell.", "A negative frequency is an imaginary one.", "Wavevectors q are in the reciprocal axes of the conventional cell.", "The values leave out spin–orbit coupling."], "caution": "Some of these results are doubtful; see the notes after them.", "values": {"has_imaginary_modes": true, "most_imaginary_frequency_cm-1": -167, "most_imaginary_at": "Γ", "highest_frequency_cm-1": 948, "optical_frequencies_at_gamma_cm-1": [-167, -100, 81, 98, 106, 119, 165, 170, 203, 225, 249, 273, 277, 322, 513, 585, 622, 628], "highest_longitudinal_frequency_at_gamma_cm-1": 811, "frequencies_at_zone_boundary_cm-1": {"q = (0, 0, 1)": [-156, -103, 48, 64, 91, 92, 98, 119, 123, 166, 179, 200, 218, 241, 254, 270, 460, 586, 593, 628, 674], "q = (1/2, 0, 1/2)": [-92, 68, 75, 97, 102, 129, 131, 133, 177, 191, 216, 237, 271, 329, 341, 403, 412, 520, 548, 561, 846], "q = (1/2, 1/2, 0)": [-69, 61, 86, 104, 117, 127, 132, 173, 174, 181, 196, 212, 308, 340, 379, 457, 478, 491, 534, 644, 948], "q = (0, 1/2, 1/2)": [65, 87, 102, 103, 115, 128, 133, 161, 169, 182, 216, 236, 282, 319, 393, 412, 474, 509, 546, 600, 924]}, "dispersion_cm-1": {"(ζ, 0, 0)": {"ζ = 0": [-167, -21, 0, 0, 0, 98, 106, 119, 165, 170, 203, 225, 249, 273, 277, 322, 423, 513, 585, 622, 748], "ζ = 1/4*": [-110, 61, 73, 91, 103, 115, 119, 124, 139, 197, 210, 218, 275, 276, 312, 354, 429, 510, 585, 596, 808], "ζ = 1/2": [-92, 51, 88, 99, 99, 132, 134, 137, 154, 193, 230, 238, 271, 328, 341, 405, 412, 514, 548, 564, 846], "ζ = 3/4*": [-87, 68, 92, 93, 108, 111, 127, 129, 166, 176, 193, 224, 251, 280, 321, 321, 442, 553, 570, 585, 793], "ζ = 1": [-156, -103, 48, 64, 91, 92, 98, 119, 123, 166, 179, 200, 218, 241, 254, 270, 460, 586, 593, 628, 674]}, "(0, ζ, 0)": {"ζ = 0": [-100, 0, 0, 0, 81, 98, 106, 113, 165, 170, 203, 219, 249, 273, 277, 322, 410, 513, 622, 628, 811], "ζ = 1/4*": [54, 59, 98, 100, 105, 112, 133, 154, 166, 194, 208, 246, 264, 278, 301, 394, 418, 513, 579, 624, 891], "ζ = 1/2": [62, 87, 100, 105, 124, 128, 131, 158, 161, 180, 222, 236, 292, 312, 393, 417, 461, 515, 545, 600, 924], "ζ = 3/4*": [67, 75, 95, 100, 106, 132, 144, 158, 172, 182, 188, 221, 257, 280, 307, 341, 473, 540, 546, 624, 861], "ζ = 1": [-156, -103, 48, 64, 91, 92, 98, 119, 123, 166, 179, 200, 218, 241, 254, 270, 460, 586, 593, 628, 674]}, "(0, 0, ζ)": {"ζ = 0": [-167, -100, 0, 0, 0, 81, 98, 106, 119, 165, 179, 203, 225, 249, 273, 277, 460, 585, 622, 628, 661], "ζ = 1/4*": [-165, -100, 20, 21, 40, 83, 99, 105, 120, 168, 176, 202, 226, 247, 273, 275, 460, 585, 617, 628, 664], "ζ = 1/2": [-161, -101, 35, 40, 78, 86, 99, 101, 121, 169, 176, 198, 230, 239, 269, 272, 460, 586, 606, 628, 669], "ζ = 3/4*": [-157, -102, 45, 57, 89, 96, 98, 107, 122, 164, 188, 190, 228, 236, 260, 271, 460, 586, 597, 628, 673], "ζ = 1": [-156, -103, 48, 64, 91, 92, 98, 119, 123, 166, 179, 200, 218, 241, 254, 270, 460, 586, 593, 628, 674]}}, "density_of_states": {"bin_width_cm-1": 50, "percent_of_modes": [2, 14, 18, 15, 11, 5, 5, 4, 4, 4, 6, 3, 4, 0, 0, 0, 1, 1, 2], "percent_imaginary": 1.5}, "mean_frequency_cm-1": null, "zero_point_energy_meV_per_atom": null, "vibrational_entropy_J_per_K_mol_atoms": null, "isochoric_heat_capacity_J_per_K_mol_atoms": null}, "structure": {"cell": {"a": 4.004, "b": 4.054, "c": 12.662}, "sites": [["Sr", "4i", 0, 0, 0.3547], ["Ta", "2a", 0, 0, 0], ["O", "2b", 0, 0.5, 0.5], ["O", "4i", 0, 0, 0.1605], ["N", "2d", 0.5, 0, 0.5]], "relaxed_in": "r²SCAN", "starting_structure": "a calculated one from the Materials Project"}, "ground_state": {"method": "r²SCAN", "program": "our DFT code", "energy_above_hull_meV_per_atom": 46, "magnetic_order": "none"}, "notes_on_the_results": {"notes": ["For the interpolation, each force constant, apart from the dipoles' part, which is summed by Ewald's method, is shared among its pair's periodic images, with weights that fall as the seventh power of their distance, and the shares are then adjusted to meet Born and Huang's conditions of rotational invariance and zero stress. That leaves the modes at the superlattice's own wavevectors as they were calculated.", "There are imaginary modes at 7 of the 12 wavevectors that were calculated. The lowest calculated mode is 167i cm⁻¹ at Γ. It has 55% of its kinetic energy on O, 27% on Ta and 18% on N, and moves the atoms mostly along b. So the crystal would distort at 0 K, unless zero-point motion prevents it. Heat can make such a structure stable, which harmonic phonons can't show.", "The sums over the modes don't count as values, since they need every mode to be real. With every imaginary mode, which is 1.5% of all, taken as a real one of the same size, the sums over the zone give a mean frequency of 283 cm⁻¹, a zero-point energy of 52.7 meV per atom, and at 298 K an entropy of 26.6 and a heat capacity of 20.7 J/(K·mol of atoms). The lowest gap in the spectrum runs from 647 to 661 cm⁻¹.", "The dispersion's lines are in the reciprocal axes of the conventional cell, and run from Γ up to the wave that doubles the primitive cell. A point with * is interpolated, which is least sure for the lowest branches, and can make a real mode imaginary, or an imaginary one real. At ζ = 0 the longitudinal modes have their shift for that direction.", "The remaining notes are on the crystal's structure and ground state.", "The crystal lies 46 meV per atom above another structure of this formula, one from OQMD in space group Cmcm.", "At its size, the gap in r²SCAN is typically 20 to 40% too narrow, by our tests, and can be under half the real one."]}, "run_times": {"this_property": ["Our DFT code, r²SCAN single point, 11 runs (7 atoms, 256 k-points): 10 to 23 s each on 4 vCPUs, summing to 2.8 min.", "Our DFT code, r²SCAN single point, 66 runs: from 8 s (14 atoms, 128 k-points) to 31 s (28 atoms, 64 k-points) on 16 vCPUs, summing to 17 min.", "Our DFT code, r²SCAN DFPT permittivity and Born charges with their ground state (7 atoms, 240 k-points, further k-points of its own for the field's response): 25 s on 16 vCPUs (AMD EPYC).", "phonopy, phonon spectrum and thermal properties from given force constants (7 atoms): 3 s on 4 vCPUs (AMD EPYC).", "phonopy, phonon spectrum and thermal properties from given force constants (7 atoms): 17 s on 1 vCPU (Intel Xeon).", "phonopy, phonon density of states from given force constants (7 atoms): 7 s on 1 vCPU (Intel Xeon).", "phonopy, phonon dispersion from given force constants (7 atoms): 1 s on 1 vCPU (Intel Xeon).", "Together these used 4.9 vCPU-hours."]}}